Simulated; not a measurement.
{"formula": "Ba2ScVO6", "space_group": "Fm-3m", "property": "lattice thermal conductivity", "of": {"temperature_K": 600}, "method": {"name": "the phonons' Boltzmann equation with three-phonon, four-phonon and isotope scattering, and wave-like tunnelling between branches, on forces from r²SCAN", "program": "The DFT code, phono3py 4.13 and FourPhonon 1.3, with our own scripts for the force constants", "known_error": "In our tests near 300 K, some in PBEsol, crystals that were too anharmonic for this method or had imaginary modes came out at 0.3 to 4 times the measured value."}, "notes": ["The crystal is taken as perfectly ordered, and any mixing of its elements on one kind of site, as in a solid solution, would usually lower the conductivity, and greatly if their masses differ widely.", "Wavevectors q are in the reciprocal axes of the conventional cell.", "The remaining notes are on the crystal's structure and ground state.", "The gap in r²SCAN is typically 20 to 30% too narrow, by our tests."], "caution": "Some of these results are doubtful; see the notes after them.", "structure": {"cell": {"a": 8.047}, "sites": [["Ba", "8c", 0.25, 0.25, 0.25], ["Sc", "4a", 0, 0, 0], ["V", "4b", 0.5, 0.5, 0.5], ["O", "24e", 0.2638, 0, 0]], "relaxed_in": "r²SCAN", "starting_structure": "a calculated one from the Alexandria database"}, "values": {"conductivity_W_per_m_K": null}, "ground_state": {"method": "r²SCAN", "program": "dft", "energy_above_hull_meV_per_atom": 83, "magnetic_order": "none"}, "notes_on_the_results": {"notes": ["The conductivity isn't settled, since at 600 K the calculated widths of its phonons are on average 24.5% of their frequencies, counting none as over 100%, and we trust this perturbation theory only up to 8%. Without four-phonon scattering, whose calculated rates are unsure once they are so high, the mean width would be 14.0%. The fitted force constants give no imaginary phonon.", "The solution itself came to 1.88 W/(m K), as a mean over directions. That and the figures below may be far off, and count as no values. In our tests, crystals that were too anharmonic mostly came out at 0.4 to 0.9 times their measured conductivities, but CuI at 4 times. The force constants were fitted to the forces in 52 randomly displaced supercells, with Born charges found by perturbation theory with r²SCAN.", "The heat capacity is 3.01 MJ/(m³ K). In displacements as large as classical thermal motion's, the cubic forces are 19% of the harmonic ones. The strongest bonds set that figure, which says little of a loosely held atom. Over all the modes, most of which carry little heat, the phonons' widths are on average 24.5% of their frequencies, and would be 14.0% without four-phonon scattering. Four-phonon collisions make 37% of the scattering of those that carry the heat.", "Half of the heat is carried by phonons below 189 cm⁻¹, and nine tenths below 311, in a spectrum that reaches 753. Half is carried by free paths of over 0.52 nm, in modes that hold 13% of the heat capacity. Half is carried by phonons that are faster than 3.3 km/s, and half by those that live longer than 0.18 ps. These medians follow whichever modes still carry the heat, so more scattering can raise them.", "By frequency, in steps of 50 cm⁻¹ from zero, the shares of the heat are 7, 22, 10, 16, 24, 10, 4 and 3%, with 4% above 400. By branch, counted from the lowest at each wavevector, the first 6 carry 8, 8, 13, 2, 3 and 1%, and the other 24 together 64%.", "These are the 8 modes with the largest shares of the heat on this mesh of 729 wavevectors, each with its number of equivalent wavevectors, its frequency, speed and lifetime, and their joint share: branch 3 at q = (1/9, 1/9, 1/9), ×8, 56 cm⁻¹, 6.5 km/s, 1.4 ps, 5.4%; branch 3 at q = (1/3, 1/9, 1/9), ×24, 94 cm⁻¹, 4.2 km/s, 0.67 ps, 2.3%; branch 3 at q = (2/9, 2/9, 0), ×12, 84 cm⁻¹, 5.1 km/s, 0.78 ps, 2.2%; branch 3 at q = (2/9, 0, 0), ×6, 60 cm⁻¹, 5.9 km/s, 0.64 ps, 1.6%; branch 1 at q = (1/9, 1/9, 1/9), ×8, 31 cm⁻¹, 3.5 km/s, 1.3 ps, 1.5%; branch 2 at q = (1/9, 1/9, 1/9), ×8, 31 cm⁻¹, 3.5 km/s, 1.3 ps, 1.5%; branch 2 at q = (2/9, 0, 0), ×6, 37 cm⁻¹, 3.5 km/s, 1.8 ps, 1.4%; branch 1 at q = (2/9, 0, 0), ×6, 37 cm⁻¹, 3.5 km/s, 1.8 ps, 1.4%. The modes nearest Γ also stand for the longer waves that the mesh misses, so their shares, and those of the lowest frequencies, depend on the mesh. The four-phonon rates are sampled at random, so the lifetime and share of a mode that is scattered mostly that way can be far off.", "It would be 33% higher without four-phonon scattering, the same with one isotope of each element, and 1% lower by relaxation times, which treat every collision as resisting the flow. Tunnelling between modes gives 62% of it, or 1.2 W/(m K), which is left out of the shares of the heat above. Our own correction for the longest sound waves, which phono3py's mesh samples poorly, gives 2% of the conductivity. In grains of 100 nm, whose walls scatter every phonon, it is 1.87 W/(m K), or 99% as much. That includes 1.2 W/(m K) of tunnelling, which was calculated again with the walls' scattering added to the modes' widths. Of the heat in those grains, tunnelling aside, half is carried below 193 cm⁻¹ and nine tenths below 312, and the lowest three branches carry 29%. Tunnelling isn't calculated again for the mean values without four-phonon scattering and with one isotope of each element, but is held at 1.2 W/(m K).", "By the fitted force constants, the lowest optical mode at Γ is 79 cm⁻¹, with 60% of its kinetic energy on O, 27% on Sc and 12% on V; and the lowest mode of the waves that double the cell, at X, is 65 cm⁻¹, moving the atoms mostly across the wavevector, with 51% of its kinetic energy on Ba, 28% on V and 13% on Sc. A mode can be low because its atoms are heavy, so these shares needn't show which atom is held most loosely.", "At 600 K its phonons are strongly damped. Heat then also shifts their frequencies, which is left out, and can change the value by a third or more.", "A separate calculation of its harmonic spectrum, by frozen waves, found no imaginary mode at its own wavevectors."]}, "run_times": {"this_property": ["Drawing of randomly displaced supercells: 1 s on 4 vCPUs (AMD EPYC).", "r²SCAN single point, 24 runs: from 6 s (50 atoms, 9 k-points) to 22 s (50 atoms, 16 k-points) on 16 vCPUs, summing to 3.5 min.", "r²SCAN single point, 32 runs: from 16 s (30 atoms, 12 k-points) to 26 s (50 atoms, 2×2×2 k-mesh) on 4 vCPUs (Intel Xeon), summing to 12 min.", "r²SCAN DFPT permittivity and Born charges with their ground state (10 atoms, 5×5×5 k-mesh, further k-points of its own for the field's response): 33 s on 4 vCPUs (Intel Xeon).", "phono3py and FourPhonon, phonon Boltzmann transport with three-phonon scattering and randomly sampled four-phonon processes, after a fit of force constants to given forces (10 atoms, 729 three-phonon q-points): 87 s on 16 vCPUs (AMD EPYC).", "Together these used 2.2 vCPU-hours."]}}